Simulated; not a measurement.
{"formula": "PaPuGe2O8", "space_group": "I-4m2", "property": "magnetic ground state among collinear orders", "method": {"name": "r²SCAN", "program": "dft", "known_error": "On compounds of Ce, Yb and the actinides in our tests, it told rightly whether a magnet has a net moment or is an antiferromagnet in 29 of 41, and gave moments to 30 of 43 that have no magnetic order."}, "notes": ["The moments are spins alone, and a site's is that within a sphere whose radius is about 0.4 of its atom's shortest bond.", "The values with spin–orbit coupling rest on a further run, with no atom moved and the spins started along c. All the others leave it out. A small change in an actinide's spin doesn't show that the coupling matters little.", "Few compounds of Pa have been made, so a missing competing phase is likelier than usual.", "A partly filled 5f shell has several states in r²SCAN, and a calculation can end in one that is up to 0.1 eV per atom above the lowest, with another gap and another ranking of the magnetic orders.", "The moments on plutonium are the spins alone, without the orbital moment, which opposes the spin and is usually as large or larger. The real moments on plutonium, and their order, may be quite different, or they may vanish. With five 5f electrons plutonium's real moment is about 1 μB at most, and with six it is zero, so a larger spin here doesn't mean a larger real moment.", "r²SCAN puts the filled 5f levels of plutonium too high and the empty ones too low, so the real gap may be much wider than r²SCAN's, as it was by 1.5 to 2 eV in our tests of three dioxides.", "The ground state's two gaps alone don't show whether spin–orbit coupling has inverted the bands.", "With spin–orbit coupling a gap in r²SCAN is usually too narrow, unless the bands are inverted, so it needn't be nearer the real one than the gap without."], "caution": "Some of these results are doubtful; see the notes after them.", "values": {"magnetic_order": "ferromagnetic", "kind_of_order_is_decided_in_this_method": true, "net_moment_μB_per_formula_unit": 5.0, "magnetisation_T": 0.35, "site_moments_μB": {"Pa": 0.15, "Pu": 4.29}, "with_spin_orbit": {"sizes_of_spin_moments_μB": {"Pa": 0.15, "Pu": 4.1}, "net_spin_moment_μB_per_formula_unit": 4.81}, "without_it_on_the_same_k_points": {"sizes_of_spin_moments_μB": {"Pa": 0.15, "Pu": 4.29}, "net_spin_moment_μB_per_formula_unit": 5.0}, "list_of_orders": [{"order": "parallel spins", "energy_meV_per_magnetic_atom": 0}, {"order": "spins opposed in half of the Pu–Pu pairs at 5.99 Å, all at 6.47 Å and half at 7.13 Å", "energy_meV_per_magnetic_atom": 1.9}, {"order": "spins opposed in half of the Pu–Pu pairs at 5.99 Å, all at 6.47 Å and all at 7.13 Å", "energy_meV_per_magnetic_atom": 2.4}, {"order": "spins opposed in half of the Pu–Pu pairs at 5.99 Å, none at 6.47 Å and all at 7.13 Å", "energy_meV_per_magnetic_atom": 2.7}, {"order": "spins opposed in all of the Pu–Pu pairs at 5.99 Å, none at 6.47 Å and none at 7.13 Å", "energy_meV_per_magnetic_atom": 3.4}]}, "structure": {"cell": {"a": 7.126, "c": 6.468}, "sites": [["Pa", "2a", 0, 0, 0], ["Pu", "2c", 0, 0.5, 0.25], ["Ge", "2b", 0, 0, 0.5], ["Ge", "2d", 0, 0.5, 0.75], ["O", "8i", 0.1772, 0, 0.6881], ["O", "8i", 0.3105, 0, 0.0762]], "relaxed_in": "r²SCAN", "starting_structure": "a calculated one from the Alexandria database"}, "ground_state": {"method": "r²SCAN", "program": "dft", "energy_above_hull_meV_per_atom": 54}, "notes_on_the_results": {"notes": ["By their coarse meshes of k-points, the list's energies can be several meV off.", "This is the lowest state found from six collinear starts. The list's distances and energies, per Pu, are from rougher runs with fewer k-points, on the structure relaxed from parallel spins. With the full k-points, and relaxed only where that promised a gain, the best other state lies 1.9 meV per Pu higher. The list leaves out further states, from +3.1 up."]}}